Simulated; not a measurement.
{"what": "The least recoil energy that knocks F off a surface, as in sputtering and in the ion step of plasma atomic layer etching", "surface": "a rearranged form of amorphous HfO₂ with F", "kick": "It's given to the F atom, along the outward normal.", "series": "Other records change the material, its ending, the modifier, its coverage, the kicked atoms or the angle.", "method": "Born–Oppenheimer molecular dynamics in plane-wave PAW DFT, with r²SCAN in VASP, a cutoff of 400 eV and no dipole correction. It has Γ alone, Gaussian smearing of 0.08 eV, whose free energy it follows, and the PAW files F, H, Hf_pv and O.", "search": "The kicked atoms are given one common velocity, and the rest start still, at 0 K. Velocity Verlet moves them on VASP's forces, with no thermostat and a time step that keeps each move under about 0.1 Å. As bonds stretch, the electrons are solved again from spin-polarised starts, and a lower state is taken. A trial near the threshold then goes back to about where that state became the lower. The energy that it still gains is added to the outward motion of the kicked atoms and their ligands. A trial ends once the leading atom has turned back, or has come clear, with whatever it carries, by 2.5 Å more than the covalent radii's sum and at least 4 Å, or by 0.8 Å less once it's over the whole slab and pulled by under 0.2 eV/Å. One that does neither in 1.6 ps or 700 steps, or that nears the slab's next image, counts as not leaving. One that is clear counts as leaving if it has energy to spare. That is its kinetic energy along the normal, less the binding that remains and the numerical drift of the total energy, of which a hot molecule, or one with atoms that weren't kicked, is charged only its rise's share. The binding comes from the slab and the fragment calculated apart, each neutral and as it stands. Kicks are tried until one that takes it off and one that doesn't lie within 6%. That assumes that a stronger kick never does less, which can fail where the atom runs into others or can take them with it. Where that seemed likely, a weaker kick was tried too.", "limits": "This is one site and one direction, and counts only the first flight. What leaves is taken to be neutral, and the electrons stay in their lowest state that was found. Their total spin is free to change, which a real flight may be too quick for, and would then cost more. There are no vibrations, which would spread the threshold, and no spin–orbit coupling, which would lower it for a heavy open-shell atom. It isn't the ion energy at which sputtering begins, since an ion passes on only part of its energy, and that has to be turned outwards.", "check_against_measurements": "Three thresholds in r²SCAN were checked against electron-beam damage. A threshold's largest part is the energy to free an atom, which was checked by 24 elements' cohesive energies, without zero-point or spin–orbit terms. In r²SCAN those are a mean of 0.36 eV (6%) off, and the differences between elements 0.51 eV (25%), of which 94% have the right sign. The three thresholds meet the marks that were set beforehand, and those differences miss theirs, of 20%. Neither check has a surface of this sort, so it's unchecked.", "slab": "Hf₂₈F₈H₆O₅₅, over 119 Å². The slab was cut from a glass that the learned potential PET-MAD-S 1.6 quenched from the melt, and that r²SCAN+rVV10 relaxed to zero stress. Its lower part is held, and carries three split water molecules. That potential placed the water, and annealed the slab, and r²SCAN+rVV10 then chose among several forms. The top's F atoms took the places of the hydroxyls from four split water molecules. This is one patch of 1.2 nm² of one glass, whose sites differ from each other and from other patches'. All that, and any count in its name, describes the surface as it was first made. A further search with nothing added, on learned potentials and then in DFT, found a rearranged form, which is the start here. Its energy against the first, in eV a cell, is -0.29 in r²SCAN+rVV10, -0.28 in RPBE and -0.23 in rev-vdW-DF2. Back bonds broken: 5 Hf–F and 4 Hf–O. New ones: 3 Hf–O and 4 Hf–F. A real surface needn't have this form. Its lattice is r²SCAN+rVV10's, from our DFT code. Its free atoms were relaxed in r²SCAN in VASP, to a largest force of 0.04 eV/Å.", "threshold_in_r²SCAN": {"eV": 7.83, "between_eV": [7.516, 7.929], "found": "where the spare energy vanishes, by interpolation", "the_F_leaves_just_above_it_as": "F", "ratio_to_the_frozen_removal_energy": 1.07}, "doubts": ["Some of these results are doubtful; see the notes after them."], "the_kicked_atoms": {"about": "In r²SCAN, before the kick. Bonds are judged by distance, up to 1.25 times the covalent radii's sum, but none is counted between a compound's cations, and only one for an H on a non-metal. Bader's charges scatter by about 0.1 e between like atoms.", "kicked_mass_Da": 19.0, "depth_of_the_F_under_the_highest_atom_Å": 0.0, "bonds_to_the_rest_Å": {"F–Hf": [1.9]}, "Bader_charges_e": {"the_kicked_F": -0.68, "mean_of_the_atoms_that_hold_it": {"Hf": 2.71}}, "the_slab's_gap_on_these_k_points_eV": 4.32}, "frozen_removal_energy": {"about": "The energy to take the kicked atoms far away with every atom frozen, theirs and the slab's, as single points on the r²SCAN structure. The slab and the free atoms are each neutral, and each the lowest that a few starting spins led to. The other methods start from r²SCAN's electronic states, and only rVV10 has long-range dispersion. Nothing relaxes, so it's more than a desorption energy.", "eV": {"r²SCAN": 7.32, "r²SCAN+rVV10": 7.35, "PBEsol": 7.63, "RPBE": 7.03, "HSE06": 7.12}, "the_methods": "agree that it costs energy", "spread_eV": 0.61, "spread_%_of_r²SCAN's": 8.3, "moments_in_r²SCAN_μB": {"free F": 1, "the slab that is left": 1.0}}, "trials_in_r²SCAN": [{"kick_eV": 7.516, "outcome": "F comes clear, but would fall back", "after_fs": 58, "steps_calculated": 41, "highest_rise_Å": 3.11, "kinetic_energy_along_the_normal_eV": 1.38, "binding_that_remains_eV": 1.57, "spare_eV": -0.3, "gained_by_changes_of_spin_state_eV": 0.03, "drift_of_the_total_energy_%_of_the_kick": 1.6}, {"kick_eV": 7.929, "outcome": "F leaves", "after_fs": 51, "steps_calculated": 40, "highest_rise_Å": 3.03, "kinetic_energy_along_the_normal_eV": 1.81, "binding_that_remains_eV": 1.63, "spare_eV": 0.1, "gained_by_changes_of_spin_state_eV": 0.03, "drift_of_the_total_energy_%_of_the_kick": 1.1}, {"kick_eV": 8.365, "outcome": "F leaves", "after_fs": 48, "steps_calculated": 40, "highest_rise_Å": 3.03, "kinetic_energy_along_the_normal_eV": 2.26, "binding_that_remains_eV": 1.64, "spare_eV": 0.52, "gained_by_changes_of_spin_state_eV": 0.03, "drift_of_the_total_energy_%_of_the_kick": 1.2}, {"kick_eV": 10.55, "outcome": "F leaves", "after_fs": 38, "steps_calculated": 34, "highest_rise_Å": 3.04, "kinetic_energy_along_the_normal_eV": 4.46, "binding_that_remains_eV": 1.69, "spare_eV": 2.69, "gained_by_changes_of_spin_state_eV": 0.01, "drift_of_the_total_energy_%_of_the_kick": 0.8}], "the_slowest_flight_that_left": {"about": "In r²SCAN, after the kick of 7.929 eV. The rise, the kinetic energy and the pull are along the normal, for the centre of mass of the kicked atoms with any ligands that hung on them, less any that have broken away. Their moment is that within the PAW spheres, which hold only part of it.", "columns": ["fs", "rise_Å", "kinetic_energy_eV", "the_cell's_potential_energy_eV", "pull_back_eV_per_Å", "moment_μB"], "rows": [[6.23, 0.54, 6.33, 1.63, 3.89, 0.0], [13.47, 1.07, 4.5, 3.4, 2.86, 0.0], [20.51, 1.51, 3.43, 4.43, 1.96, 0.0], [30.24, 2.04, 2.57, 5.31, 1.28, 0.0], [41.34, 2.58, 2.07, 5.81, 0.7, 0.3], [51.42, 3.03, 1.81, 6.05, 0.49, 0.36]], "hardest_pull_eV_per_Å": 3.95, "at_a_rise_of_Å": 0.45, "as_F_comes_clear": {"angle_from_the_normal_deg": 2, "kinetic_energy_of_its_sideways_motion_eV": 0.0, "kinetic_energy_of_the_slab_eV": 0.15, "largest_move_of_an_atom_of_the_slab_Å": 0.17}}, "least_energy_of_a_particle_that_could_give_the_kick": {"about": "By the kinematics of one elastic head-on collision, from the r²SCAN threshold. They hold only for one direct hit from behind the atom, as by an electron that has crossed a thin foil, and aren't thresholds for a plasma's ions.", "an_ion_eV": {"He": 13.6, "Ne": 7.84, "Ar": 8.96, "Kr": 13.0, "Xe": 17.7}, "an_electron_keV": 63.8}, "tests_of_the_method": {"The frozen removal energy in r²SCAN on a shifted 2×2 mesh": {"eV": 7.32, "difference_eV": 0.0, "difference_%": 0.0}}, "structure": {"about": "In Å, with atoms counted from 0.", "cell": [[11.045, 0.0, 0.0], [-0.301, 10.819, 0.0], [0.0, 0.0, 27.0]], "symbols": ["O", "O", "O", "Hf", "Hf", "O", "O", "O", "Hf", "O", "Hf", "Hf", "O", "O", "O", "O", "O", "Hf", "O", "Hf", "Hf", "O", "O", "O", "O", "O", "O", "Hf", "O", "O", "Hf", "O", "Hf", "Hf", "O", "Hf", "O", "O", "O", "Hf", "O", "H", "H", "O", "H", "H", "O", "H", "H", "O", "Hf", "O", "O", "O", "O", "O", "Hf", "Hf", "O", "O", "Hf", "O", "O", "Hf", "O", "O", "O", "O", "Hf", "O", "Hf", "O", "Hf", "O", "O", "O", "O", "Hf", "Hf", "Hf", "Hf", "O", "O", "O", "Hf", "O", "O", "Hf", "O", "F", "F", "F", "F", "F", "F", "F", "F"], "positions": [[4.261, 1.958, 4.916], [9.528, 8.735, 4.066], [10.165, 4.413, 4.75], [1.026, 4.792, 4.981], [-0.088, 9.996, 4.558], [4.146, 7.474, 2.655], [6.901, 8.256, 4.61], [1.971, 3.436, 3.627], [3.057, 7.979, 4.209], [5.046, 4.194, 6.951], [2.333, 1.742, 4.914], [5.618, 2.347, 6.356], [9.872, 0.572, 5.287], [7.57, 2.533, 5.751], [1.544, 9.102, 3.87], [0.983, 5.385, 6.872], [2.018, 6.307, 4.3], [8.725, 8.243, 5.782], [9.403, 6.454, 6.39], [8.717, 4.309, 6.109], [5.617, 9.168, 6.042], [10.53, 9.066, 6.431], [4.279, 2.08, 8.061], [5.564, 0.263, 6.567], [1.72, 0.124, 5.932], [3.958, 7.954, 6.117], [6.887, 7.56, 6.973], [8.797, 1.012, 6.78], [7.66, 9.826, 6.836], [9.74, 2.813, 7.216], [-0.152, 6.857, 7.828], [7.726, 4.499, 7.956], [0.732, 10.249, 7.7], [0.517, 3.438, 7.92], [1.548, 3.061, 6.13], [6.206, 5.764, 7.69], [1.466, 8.172, 7.661], [6.846, 1.814, 8.203], [5.192, 9.052, 8.168], [3.387, 7.977, 8.179], [6.962, 5.309, 5.578], [6.879, 6.044, 4.958], [6.892, 8.544, 3.691], [1.034, 0.885, 3.479], [0.503, 1.544, 3.021], [2.618, 3.776, 3.006], [4.565, 9.685, 4.312], [4.377, 10.627, 4.22], [3.936, 6.808, 2.0], [4.203, 6.122, 8.364], [4.117, 3.97, 8.887], [9.34, 8.107, 8.722], [10.046, 0.166, 8.223], [10.321, 5.041, 8.634], [5.953, 4.482, 9.737], [2.828, 10.212, 8.556], [5.167, 0.314, 8.62], [7.329, 8.74, 8.744], [1.03, 1.487, 8.36], [3.914, 2.91, 10.747], [7.561, 3.059, 9.532], [0.014, 3.142, 10.22], [0.304, 6.939, 9.972], [4.168, 5.135, 13.059], [6.681, 6.936, 9.401], [0.474, 9.853, 9.813], [4.488, 0.225, 10.586], [6.652, 10.527, 9.459], [10.85, 1.036, 10.013], [8.386, 4.327, 10.929], [10.236, 5.162, 10.618], [8.921, 1.67, 10.139], [2.337, 10.256, 10.636], [2.143, 4.015, 9.125], [6.62, 1.96, 10.96], [7.881, 8.942, 10.768], [2.853, 8.084, 10.148], [9.881, 8.529, 10.697], [7.097, 5.898, 11.015], [7.922, 0.174, 11.118], [4.931, 1.677, 11.947], [1.68, 1.256, 11.065], [9.631, 10.535, 11.385], [0.765, 5.079, 11.804], [1.922, 3.43, 11.099], [8.991, 6.693, 11.238], [3.169, 5.389, 11.235], [1.869, 6.945, 11.468], [5.827, 5.974, 12.466], [2.175, 9.085, 12.245], [5.255, 3.341, 13.138], [3.746, 0.671, 13.103], [6.595, 0.204, 12.667], [0.066, 7.921, 12.258], [2.703, 3.533, 13.038], [2.841, 6.756, 13.292], [4.176, 5.231, 14.954]], "held_atoms": [0, 1, 2, 3, 4, 5, 6, 7, 8, 9, 10, 11, 12, 13, 14, 15, 16, 17, 18, 19, 20, 21, 22, 23, 24, 25, 26, 27, 28, 29, 30, 31, 32, 33, 34, 35, 36, 37, 38, 39, 40, 41, 42, 43, 44, 45, 46, 47, 48], "kicked_atoms": [96], "direction_of_the_kick": [0, 0, 1], "moves_of_over_0.2_Å_by_the_end_of_the_trial_at_7.929_eV": {"F 96": [-0.01, -0.06, 3.03]}}, "notes_on_the_results": {"doubts": ["At 7.516 eV much binding remained where the trajectory stopped, 1.57 eV (21% of the kick). That usually means that the fragment still shares charge with the slab, which r²SCAN exaggerates. Any further loss to the slab is neglected.", "At 7.929 eV much binding remained where the trajectory stopped, 1.63 eV (21% of the kick). That usually means that the fragment still shares charge with the slab, which r²SCAN exaggerates. Any further loss to the slab is neglected."]}, "run_times": ["r²SCAN relaxation in VASP (97 atoms): 1,120 s on 16 vCPUs (Intel Xeon).", "single point in VASP (r²SCAN), 8 runs (96 to 97 atoms): 115 to 1,669 s each on 16 vCPUs (AMD EPYC, Intel Xeon).", "single points of a free atom or molecule in VASP, in several spin states (r²SCAN) (1 atoms): 45 s on 16 vCPUs (AMD EPYC).", "a leg of a r²SCAN trajectory in VASP, 10 runs (97 atoms): 1,394 to 6,033 s each on 16 vCPUs (AMD EPYC, Intel Xeon).", "single points in VASP (r²SCAN, r²SCAN+rVV10, PBEsol, RPBE), 2 runs (96 to 97 atoms): 378 to 582 s each on 16 vCPUs (Intel Xeon).", "single points of a free atom or molecule in VASP, in several spin states (r²SCAN, r²SCAN+rVV10, PBEsol, RPBE) (1 atoms): 59 s on 16 vCPUs (AMD EPYC).", "r²SCAN single point in VASP, with Bader's charges by critic2 (97 atoms): 179 s on 16 vCPUs (AMD EPYC).", "single points in VASP (r²SCAN, HSE06), 2 runs (96 to 97 atoms): 987 to 2,296 s each on 16 vCPUs (AMD EPYC, Intel Xeon).", "single points of a free atom or molecule in VASP, in several spin states (r²SCAN, HSE06) (1 atoms): 47 s on 16 vCPUs (AMD EPYC)."]}